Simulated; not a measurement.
{"formula": "SeO2", "space_group": "Pmc2_1", "property": "surface energy and band edges", "of": {"face": "(0 0 1)", "terminations": ["O, with 2 O at 1.17 Å beneath it as cut", "Se, with O at 0.29 Å beneath it as cut"]}, "method": {"name": "r²SCAN+rVV10 on a slab", "program": "dft"}, "notes": ["The cut breaks no bond between nearest neighbours.", "The slab's two sides differ, so its energy and stress are their means, and any pair of numbers is in the order of the terminations.", "The slab is bare and stoichiometric. A learned potential (PET-OMat) chose its cut.", "The remaining notes are on the crystal's structure and ground state.", "A crystal with this formula and space group has been made, but this one began from another, predicted structure, and needn't have the same arrangement of atoms.", "The gap in r²SCAN+rVV10 is typically 20 to 30% too narrow, by our tests."], "caution": "Some of these results are doubtful; see the notes after them.", "structure": {"cell": {"a": 5.081, "b": 4.496, "c": 14.603}, "sites": [["Se", "2a", 0, -0.0423, 0], ["Se", "2a", 0, 0.5254, 0.2521], ["Se", "2b", 0.5, 0.0875, 0.8103], ["Se", "2b", 0.5, 0.335, 0.0629], ["O", "2a", 0, 0.1737, 0.2781], ["O", "2a", 0, 0.3976, 0.52], ["O", "2b", 0.5, -0.0574, 0.9124], ["O", "2b", 0.5, 0.5252, 0.6658], ["O", "4c", 0.249, 0.0593, 0.0831], ["O", "4c", 0.2502, 0.6367, 0.3327]], "relaxed_in": "r²SCAN+rVV10", "starting_structure": "a calculated one from the Alexandria database", "slab": {"atoms": 48, "thickness_A": 29.2, "surface_cell": {"a": 4.5, "b": 5.08, "gamma": 90.0}}}, "values": {"mean_surface_energy_J_per_m2": null, "ionisation_energy_eV": null, "electron_affinity_eV": null}, "ground_state": {"method": "r²SCAN+rVV10", "program": "dft", "energy_above_hull_meV_per_atom": 0, "magnetic_order": "none"}, "notes_on_the_results": {"notes": ["As cut, the slab has an electric field inside, from a polar cut or from charge that passes between its sides, and it wasn't relaxed. Another termination of this face needn't have one. Such a field tilts a slab's levels, and makes its energy depend on its thickness. So its figures are unreliable, and none is given as a value.", "The remaining notes are on the crystal's structure and ground state.", "The crystal's relaxation moved far from the starting structure."], "on_the_method": {"known_error": "None applies, since it gives no value."}}, "run_times": {"this_property": ["The learned potential PET-OMat, first guess at the structure, which DFT may not use (24 atoms): 15 s on 4 vCPUs (AMD EPYC).", "The learned potential PET-OMat, screening and relaxations of candidate slabs, 4 runs (at most 128 atoms): from 3.0 min (1 face) to 17 min (13 faces) on 16 vCPUs (AMD EPYC), summing to 28 min.", "r²SCAN+rVV10 single point, 22 runs: from 19 s (24 atoms, 112 k-points) to 12 min (120 atoms, 52 k-points, cell with vacuum) on 16 vCPUs, summing to 41 min.", "r²SCAN+rVV10 single point, 4 runs (24 atoms): from 41 s (48 k-points) to 48 s (60 k-points) on 4 vCPUs (Intel Xeon), summing to 3.0 min.", "r²SCAN+rVV10 relaxation in a fixed cell, 6 runs (8 k-points, cell with vacuum): from 44 s (72 atoms, 7 steps) to 4.5 min (120 atoms, 9 steps) on 16 vCPUs, summing to 16 min.", "r²SCAN+rVV10 single point with band energies, 2 runs (120 atoms, 8 k-points, cell with vacuum): 2.4 min (bands at 22 k-points) and 12 min (bands at 18 k-points) on 16 vCPUs.", "r²SCAN+rVV10 single point with band energies, 2 runs (24 atoms, bands at 1 k-point): 22 s (18 k-points) and 30 s (30 k-points) on 4 vCPUs (Intel Xeon).", "HSE06 single point with band energies (24 atoms, 18 k-points, bands at 6 k-points): 20 s on 16 vCPUs (AMD EPYC).", "HSE06 single point, 2 runs (72 atoms, 3 k-points, cell with vacuum): 69 to 81 s each on 16 vCPUs (AMD EPYC).", "Together these used 27 vCPU-hours.", "These runs were for 7 cuts of its faces together."]}}